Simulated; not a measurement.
{"fragment": "Ru(CH3C(CH)C(CH2)CH3)", "formula": "RuC6H9", "face": "RuAl(110)", "about": "Part of a network of reactions for the thermal atomic layer deposition of RuAl on itself. The slab was cut from the crystal at rev-vdW-DF2's lattice (a = 2.993 Å), and is 6.3 Å thick, with its lowest 50% of atoms held and Al and Ru outermost. In rev-vdW-DF2 its surface energy is 42% above that of the lowest face that was tried, (100), at chemical potentials midway between those of the film's equilibria with its two neighbouring solids. In rev-vdW-DF2's tests of this slab with Cl, CO and an adatom, a finer k-mesh than the energies' moved an energy of adsorption by up to 0.007 eV (0.4%), a wider cell (where the site was the same) by 0.01 eV (0.6%), and more held layers by 0.05 eV (2.7%), where the percentages are of those energies' mean size. The clean slab has no moment in rev-vdW-DF2, but r²SCAN+rVV10 has a magnetic state that is 1 meV an atom lower, which isn't used.", "method": "Plane-wave PAW DFT. rev-vdW-DF2 made the structures and vibrations, from starts that learned potentials proposed, and r²SCAN+rVV10, optB88-vdW and RPBE are single points on those structures. optB88-vdW is close kin to rev-vdW-DF2, so their agreement shows little, and RPBE has no dispersion, so it binds large fragments too weakly. A star marks what is adsorbed. Each fragment is alone in its cell on a clean face, where a film that grows is crowded and rough. Energies are electronic, with no zero-point energy unless they say so. The slab is Al32Ru32, with its lowest 32 atoms held, in a cell of 1.01 nm² by 25 Å, with a dipole correction. Its k-mesh is 2×2 shifted for structures and 3×3 for energies, which are extrapolated from a Gaussian smearing of 0.2 eV. Each energy had a search for lower electronic states. rev-vdW-DF2's also tested for a magnet, and the other methods have spin only where it found one. Free molecules and solids were relaxed in rev-vdW-DF2 too, in cells and meshes of their own, and each method has one cutoff for them and the slab. Atoms count as bonded within 1.22 times the sum of their covalent radii plus 0.1 Å, and hollows of different stacking aren't told apart. Wavenumbers are with the slab held still, so by the reduced mass the stretch of a bond to one of its atoms is too low, by up to about half where that atom is much the lighter.", "search": "The learned potential PET-MAD relaxed 112 starts, which were made by docking it at random sites. It then tried 96 changes to the lowest. Another learned potential relaxed 144 more starts. DFT relaxed 5 of the proposed structures.", "known_errors": ["Against 9 binding energies of H, O and small molecules on Ru, Rh and Ir, derived from measurements, the mean absolute error was 0.33 eV (29% of the mean size) in rev-vdW-DF2, 0.49 (43%) in r²SCAN+rVV10, 0.33 (29%) in optB88-vdW and 0.29 (25%) in RPBE. In rev-vdW-DF2, all of them were too strong. RPBE's error is mostly that of NH₃ and two alkanes, which it binds too weakly or not at all. In rev-vdW-DF2, 7 differences between them of over 0.2 eV (0.61 on average) were 25% off, and 100% had the right sign. So rev-vdW-DF2 missed our pass mark (0.2 eV and 25%, with differences under 50% off and 85% right in sign). Trends between faces are barely tested. No measured case had a halogen, a precursor or a large ligand, or was on Mo or a compound.", "In all 26 whole reactions that were checked against tabulated enthalpies (of metal halides, carbonyls and RuO₄), all four methods put the way from the gaseous precursor to the film too far uphill, by a mean 1.6 to 1.9 eV a molecule (47% to 57% of the mean size). Their spread doesn't show this error, and how it's shared among the steps is unknown.", "A random 75 early fragments were searched again, about three times as hard and from another seed. In rev-vdW-DF2 that found a state over 0.1 eV lower (3% of a mean formation energy) in 6 of them, by at most 0.8 eV. The larger ones among them had had about 50 to 65 starts on PET-MAD, where later ones have 112."], "first_starts_that_became_something_else_on_PET-MAD": {"Ru(CH3C(CH)C(CH)CH3)* + H*": 6, "RuH(CH3C(CH)C(CH)CH3)*": 2, "Ru(CH3C(CH)C(CH2)CH2)* + H*": 2, "Ru(CH3C(C)C(CH2)CH3)* + H*": 1, "others": 2}, "formation_energy_eV": {"reaction": "Ru(solid) + 6 CH4(g) → Ru(CH3C(CH)C(CH2)CH3)* + 7.5 H2(g)", "rev-vdW-DF2": 5.39, "r²SCAN+rVV10": 5.9, "optB88-vdW": 5.39, "RPBE": 7.49, "range": "2.10 eV, 35% of their mean size (0.51 eV without RPBE)", "signs": "agree"}, "in_rev-vdW-DF2": {"bonded": "Ru to 1 Al and 2 Ru; C to 1 Al and 1 Ru; C to 1 Ru (×3)", "bonds_to_the_slab_Å": {"Ru1–Ru(s)": [2.32, 2.51], "Ru1–Al(s)": [2.37], "C2–Ru(s)": [2.32], "C2–Al(s)": [2.33], "C4–Ru(s)": [2.24], "C9–Ru(s)": [2.22], "C10–Ru(s)": [2.22]}, "own_bonds_Å": {"Ru1–C2": 2.07, "C2–C4": 1.44, "C4–C5": 1.52, "C4–C9": 1.49, "C9–C10": 1.44, "C9–C13": 1.52}, "bader_charge_e": -1.08, "bader_charges_e": {"Ru1": -0.26, "C2": -0.54, "C4": -0.07, "C5": 0.02, "C9": -0.09, "C10": -0.22, "C13": 0.03}, "work_function_eV": {"clean": 4.91, "with_it": 4.23}, "d_band_centre_of_the_bonded_atoms_when_clean_eV": -0.83, "largest_move_of_a_slab_atom_Å": 0.24, "wavenumbers_cm-1": "83 105 113 151 163 206 214 239 251 271 315 335 352 386 433 499 527 571 715 746 750 900 922 966 977 985 1006 1028 1131 1190 1289 1295 1345 1359 1406 1415 1422 1434 1444 2835 2882 2896 2899 2953 2990 3008 3025 3035", "poses_and_their_eV_above_it_on_the_structures_mesh": [["Ru to 1 Al and 2 Ru; C to 1 Al and 1 Ru; C to 1 Ru (×3)", 0.0], ["Ru to 2 Al and 2 Ru; C to 1 Al and 1 Ru; C to 1 Ru (×2)", 0.41], ["Ru to 2 Al and 2 Ru; C to 1 Al and 2 Ru; H to 1 Ru; C to 1 Ru", 0.42]], "structure_Å": "Ru1 0.00 0.00 1.69; C2 2.01 -0.47 1.87; H3 2.33 0.49 2.34; C4 2.83 -1.59 2.26; C5 3.95 -1.27 3.24; H6 4.82 -1.94 3.12; H7 4.31 -0.24 3.11; H8 3.58 -1.39 4.28; C9 2.33 -2.99 2.25; C10 0.92 -3.28 2.16; H11 0.21 -2.46 2.32; H12 0.59 -4.23 2.60; C13 3.17 -4.02 3.00; H14 3.16 -3.79 4.08; H15 2.76 -5.02 2.86; H16 4.22 -4.05 2.67; Al(s) 1.04 -1.09 -0.15; Ru(s) -1.65 -0.95 0.06; Ru(s) 0.08 1.56 -0.03; Ru(s) 3.52 -1.01 0.20; Ru(s) 1.84 -3.50 0.14"}, "doubts": ["Some of these results are doubtful; see the notes after them."], "notes_on_the_results": {"doubts": ["In DFT 1 of its 5 starts didn't stay whole, and the lowest of those became Ru(CH3C(C)C(CH2)CH3)* + H*, so this minimum may be a high and short-lived one, whose energy is no guide to how strongly the face binds it."]}, "run_times": ["a search for a fragment's poses with the learned potential PET-MAD (80 atoms): 576 s on 16 vCPUs (AMD EPYC).", "relaxations with a learned potential, and not DFT (80 atoms): 18 s on one shared H100.", "rev-vdW-DF2 relaxation of a slab, 6 runs (64 to 80 atoms): 22 to 385 s each on 16 vCPUs (AMD EPYC, Intel Xeon).", "rev-vdW-DF2 single point on a slab, with a search for lower electronic states, 3 runs (64 to 80 atoms): 15 to 615 s each on 16 vCPUs (AMD EPYC, Intel Xeon).", "r²SCAN+rVV10 single point on a slab, with a search for lower electronic states, 2 runs (64 to 80 atoms): 91 to 202 s each on 16 vCPUs (AMD EPYC, Intel Xeon).", "optB88-vdW single point on a slab, with a search for lower electronic states, 2 runs (64 to 80 atoms): 29 to 32 s each on 16 vCPUs (AMD EPYC).", "RPBE single point on a slab, with a search for lower electronic states, 2 runs (64 to 80 atoms): 24 to 25 s each on 16 vCPUs (AMD EPYC).", "rev-vdW-DF2 force constants of an adsorbate by finite differences in the DFT code, 3 runs (80 atoms): 347 to 516 s each on 16 vCPUs (AMD EPYC, Intel Xeon)."]}